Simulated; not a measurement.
{"title": "Solution and diffusion of Br in amorphous WSi₂", "host": "amorphous WSi₂", "guest": "Br", "method": "Plane-wave PAW DFT in VASP 6.6.1, as means over periodic cells of 100 to 120 atoms that learned potentials quenched. The learned potential PET-MAD-S 1.6 mapped the guest's sites and hops. r²SCAN chose among them, and relaxed the lowest site and the highest saddle. PBEsol and RPBE are single points on those structures, scaled to their own volumes of the host, and may themselves prefer others. The searches, relaxations and vibrations used 400 eV, the k-point (¼, ¼, ¼), Gaussian smearing of 0.15 eV and, for most elements, cheaper PAW files. The final single points used 500 eV, a shifted 2×2×2 mesh and smearing of 0.1 eV, extrapolated to none, with the files Si, Br_GW, W_sv. Atoms were moved without spin. r²SCAN's final run was repeated from starting moments for the glass alone, and for another structure if that or a rough test of its own gained over 0.01 eV. The lower counts, and the other methods have no spin. r²SCAN favours moments, so a few μB in a cell needn't mean that the real glass is magnetic. The potential's own forces on the glass alone were subtracted from it, and we added weak springs against the glass's rearrangements, which it puts too low. Sites and tops were ranked by DFT's single points, less the potential's estimate of their further relaxation, and it also chose the steps of DFT's relaxations. The highest saddle was converged on DFT's forces, has a negative curvature along its mode, and was relaxed to both sides. The energies of the other sites and tops are r²SCAN's single points at structures that the potential relaxed, and so are too high, and can lie over the converged saddle. The chain's neighbours and jumps are all the potential's, and its sample of places is spread evenly over the potential's ranking.", "lab_check": "This sort of case hasn't been checked against measurements. For H in metallic glasses, the same calculation mostly gave barriers that were too high, by 30 to 80%, and too low a D.", "known_errors": "Six cells with H, O or F were repeated in r²SCAN in four ways: on a 3×3×3 mesh, at 600 eV with more exact PAW files, relaxed on the final settings, and in a second program (our DFT code). The activation energy of diffusion moved by at most 0.08 eV or 6%, and the solution energy by at most 0.03 eV or 14% for H, and 0.11 eV or 3% for O and F. The search can err by more. A harder map, from another seed, changed neither energy in three cells with H. In six with O or F it left the solution energy alone, and changed the activation energy by −7 to +3%, or once by −13% through a fall of the glass's own. In three with Cl it moved the solution energy by −0.9 to +0.2 eV (up to 70%), and the activation energy by −8 to +39%. Relaxing four more sites in DFT gave a lower total energy in 2 of 12 cells with O or F, by 8 and 24% of the activation energy, perhaps through falls of the glass's own. No other guest had these tests. They came before a further search, with the guest in each host atom's place, which a cell names if it had it. Between the cells of one glass, the activation energy of diffusion has a standard deviation of about 15%. The solution energy's is 0.06 eV for H in alloys and 0.2 eV in nitrides and carbides (of a typical 0.4 eV), 0.2 to 0.3 eV for N, O and F (about 10%), 0.3 to 0.4 eV for B, C and Cl (35 to 50%), and 0.2, 0.45 and 0.7 eV for He, S and Ar (about 20%). Br's is 0.7 eV, as large as its typical value. A smaller difference between two hosts may be chance.", "the_host": {"cells": "3 periodic cells with no surface, chosen from four or five for a low energy and no strong Bragg peak, though so small a cell can be partly ordered or demixed. Learned potentials quenched them from the melt (NEP89, under 1 GPa, at about 2 and 10 K/ps). The learned PET-MAD-S 1.6 annealed each briefly and kept whichever of 580 or more local disturbances, swaps of unlike atoms among them, lowered it, and r²SCAN relaxed it to about zero stress, in our DFT code, which also gave its density and modulus. Such a glass can still settle further, and a deposited film can be more porous, less pure or crystalline.", "atoms_in_a_cell": {"Si": 72, "W": 36}, "density_g_cm3": 9.02, "rough_bulk_modulus_GPa": 180.0}, "definitions": "The guest is one added, neutral atom in a cell of fixed size. No atom is taken out, so a slow reaction with the film could end lower. Its solution energy is that of the lowest site found, over the glass and one atom's share of Br₂ gas, in the same method. The activation energy of permeation is that of the highest saddle on the lowest chain of hops found that repeats without end, in whichever direction is easiest, from the same zero, and can be negative. That of diffusion is the difference of the two. Both are for a dilute guest that has found the lowest site, with no pores, surfaces or other guests, and none of the three includes vibrations. A chain restores the glass once in each period, so any easier way that leaves it changed, as by trading places with its atoms, is missed. Sites at which the potential shows that the glass has had a fall of its own aren't used. Where DFT still finds that the glass's moves at the site or the saddle lower it without the guest, that energy counts from the lower glass. The guest's own damage can hide such a fall, and none is taken out of the total energies of the chain and the other places. Vibrations are the guest's own, harmonic, with the host held, and at the saddle the two highest count. All three can be real there, since the unstable mode also moves the host. A zero-point term is to be added to its energy. D can be off by several orders of magnitude, and by most when cold. It's the chain's mean squared jump times the quantum harmonic rate from the lowest site over the highest saddle, with no tunnelling, no other sites filled and no other saddles. Its mean over the cells is geometric. A partial volume comes from the rise in pressure and the host's rough bulk modulus, and so does the estimated change at a relaxed volume, which isn't included in any value. Neighbours are at most 15% farther than the nearest atom, or 28% once each distance is divided by the sum of the two covalent radii. atoms_near gives the x, y and z from the guest, in Å, of the atoms within 3.4 Å. Charges are Bader's.", "means_over_the_cells": {"solution_energy_eV": {"PBEsol": 1.12, "RPBE": 1.76}, "activation_energy_of_permeation_eV": {"r²SCAN": 5.03, "PBEsol": 4.93, "RPBE": 5.21}, "activation_energy_of_diffusion_eV": {"r²SCAN": 3.77, "PBEsol": 3.91, "RPBE": 3.64}, "zero-point_terms_eV": {"r²SCAN": {"solution_energy": 0.02, "activation_energy_of_permeation": 0.02, "activation_energy_of_diffusion": -0.01}}, "log10_of_D_in_m²_per_s": {"25 °C": {"r²SCAN": -70.6, "PBEsol": -73.0, "RPBE": -68.4, "spread": 4.6}, "100 °C": {"r²SCAN": -57.8, "PBEsol": -59.7, "RPBE": -56.1, "spread": 3.6}, "400 °C": {"r²SCAN": -35.1, "PBEsol": -36.2, "RPBE": -34.2, "spread": 2.0}}, "log10_of_the_ideal_gas's_pressure_in_bar_that_half_fills_the_lowest_site": {"25 °C": {"r²SCAN": 62.2, "PBEsol": 48.4, "RPBE": 70.0, "spread": 21.6}, "100 °C": {"r²SCAN": 51.6, "PBEsol": 40.6, "RPBE": 57.8, "spread": 17.3}, "400 °C": {"r²SCAN": 32.8, "PBEsol": 26.7, "RPBE": 36.2, "spread": 9.6}}}, "methods_agree_on_the_sign_of": {"solution_energy": true, "activation_energy_of_permeation": true}, "methods'_spread_as_a_%_of_the_activation_energy_of_diffusion": 7, "by_cell": {"cell 1": {"search": "On the potential, 220 starts, 100 shakes of the lower sites and 832 rough paths gave sites at 135 places over 1 Å apart, and 35 saddles. No saddles were found to join 34 of the paths that were refined, which count by their highest points. In its further search for the lowest site, 540 starts had the guest in a host atom's place, and that atom in a hole beside it.", "solution_energy_eV": {"PBEsol": 1.52, "RPBE": 2.14}, "no_activation_energy": "DFT converged no saddle at the highest top of the lowest chain. r²SCAN's single point at the potential's structure for that top lies 4.39 eV over the lowest site, in total energy on the searches' settings.", "r²SCAN": {"lowest_site": {"neighbours_Å": "W 2.50, W 2.57, Si 2.77", "charge_e": -0.54, "cell's_moment_μB": {"with_the_guest": 0.0, "glass_alone": 0.0}, "wavenumbers_per_cm": "140, 186, 211", "partial_volume_Å³": 22.6, "estimated_change_at_a_relaxed_volume_eV": -0.29, "host's_largest_move_Å": "Si 2.32", "without_the_guest": "the glass relaxes to another state, at +0.96 eV on the searches' settings, and with only some of those moves to one at -0.31", "atoms_near": "W 2.38 0.20 0.75; W -0.12 -0.98 2.37; Si 0.50 -1.59 -2.21; Si -2.41 -1.10 1.23; Si -0.57 -2.92 0.47; Si -0.09 2.95 -0.93; Si 0.96 1.42 2.60; Si 0.00 0.59 -3.12; Si -0.79 2.69 1.51; Si -2.34 1.24 -1.92; Si -2.85 1.24 1.35; Si 2.67 -1.95 -0.77"}, "total_energies_over_the_lowest_site's_on_the_searches'_settings_eV": {"an_even_sample_of_the_places": [["2 Si, 1 W", 1.59], ["3 Si, 4 W", 2.33], ["4 Si, 3 W", 2.5], ["1 Si, 1 W", 2.09], ["2 Si, 3 W", 2.75], ["2 Si, 3 W", 3.0], ["2 Si, 4 W", 3.34], ["1 Si, 3 W", 3.72], ["2 Si, 4 W", 4.56], ["3 Si, 3 W", 4.92]]}}}, "cell 2": {"search": "On the potential, 220 starts, 100 shakes of the lower sites and 576 rough paths gave sites at 137 places over 1 Å apart, and 33 saddles. No saddles were found to join 11 of the paths that were refined, which count by their highest points. In its further search for the lowest site, 540 starts had the guest in a host atom's place, and that atom in a hole beside it.", "solution_energy_eV": {"PBEsol": 1.03, "RPBE": 1.57}, "activation_energy_of_permeation_eV": {"r²SCAN": 5.03, "PBEsol": 4.93, "RPBE": 5.21}, "activation_energy_of_diffusion_eV": {"r²SCAN": 3.77, "PBEsol": 3.91, "RPBE": 3.64}, "r²SCAN": {"lowest_site": {"neighbours_Å": "W 2.48, W 2.52, Si 2.81, Si 2.81", "charge_e": -0.53, "cell's_moment_μB": {"with_the_guest": 0.0, "glass_alone": 0.0}, "wavenumbers_per_cm": "115, 207, 232", "partial_volume_Å³": 19.1, "estimated_change_at_a_relaxed_volume_eV": -0.17, "host's_largest_move_Å": "Si 2.32", "without_the_guest": "the glass relaxes to another state, at +1.21 eV on the searches' settings", "atoms_near": "W 0.43 -0.08 2.44; W 1.65 1.91 0.07; Si -0.37 -2.32 -1.55; Si -0.47 0.14 -2.77; Si 1.69 0.81 -2.17; Si -0.43 2.53 1.60; Si -2.15 -1.34 1.67; Si -0.37 2.73 -1.80; Si 0.84 -2.75 1.63; Si 1.76 -1.73 -2.25"}, "highest_saddle": {"neighbours_Å": "Si 2.40, W 2.48, Si 2.50, Si 2.57, Si 2.72", "charge_e": -0.69, "cell's_moment_μB": {"with_the_guest": 0.0, "glass_alone": 0.0}, "wavenumbers_per_cm": "123, 181, 232", "partial_volume_Å³": 33.9, "estimated_change_at_a_relaxed_volume_eV": -0.48, "host's_largest_move_Å": "Si 1.50", "without_the_guest": "the glass relaxes back"}, "total_energies_over_the_lowest_site's_on_the_searches'_settings_eV": {"an_even_sample_of_the_places": [["2 Si, 3 W", 1.04], ["2 Si, 4 W", 2.77], ["4 Si, 3 W", 2.55], ["1 Si, 4 W", 2.91], ["2 Si, 2 W", 3.13], ["4 Si, 3 W", 4.15], ["1 Si, 3 W", 3.72], ["1 Si, 3 W", 3.44], ["3 Si, 2 W", 4.89], ["3 Si, 4 W", 4.54]], "one_period_of_the_chain": [{"from": "4 Si, 2 W", "site_eV": 4.08, "jump_Å": 1.3, "through": "4 Si, 2 W", "converged_saddle_eV": 3.89}, {"from": "2 Si, 3 W", "site_eV": 2.24, "jump_Å": 0.0, "through": "2 Si, 3 W", "top_eV": 2.23}, {"from": "2 Si, 3 W", "site_eV": 2.26, "jump_Å": 3.5, "through": "2 Si, 2 W", "top_eV": 4.04}, {"from": "3 W", "site_eV": 1.45, "jump_Å": 2.3, "through": "2 Si, 3 W", "top_eV": 2.97}, {"from": "4 Si, 2 W", "site_eV": 1.1, "jump_Å": 1.5, "through": "7 Si, 4 W", "rough_path's_top_eV": 1.84}, {"from": "7 Si, 3 W", "site_eV": 1.82, "jump_Å": 0.2, "through": "8 Si, 4 W", "top_eV": 1.92}, {"from": "8 Si, 4 W", "site_eV": 1.66, "jump_Å": 2.4, "through": "4 Si, 1 W", "rough_path's_top_eV": 3.19}, {"from": "4 Si, 1 W", "site_eV": 3.01, "jump_Å": 1.9, "through": "2 Si, 1 W", "rough_path's_top_eV": 3.52}, {"from": "4 Si, 3 W", "site_eV": 2.39, "jump_Å": 1.3, "through": "6 Si, 5 W", "top_eV": 2.34}, {"from": "3 Si, 2 W", "site_eV": 1.8, "jump_Å": 1.5, "through": "8 Si, 4 W", "top_eV": 2.97}, {"from": "3 Si, 2 W", "site_eV": 2.7, "jump_Å": 1.7, "through": "4 Si, 1 W", "top_eV": 3.93}, {"from": "4 Si, 3 W", "site_eV": 3.14, "jump_Å": 1.1, "through": "3 Si, 2 W", "top_eV": 4.12}, {"from": "4 Si, 4 W", "site_eV": 3.51, "jump_Å": 0.7, "through": "4 Si, 3 W", "top_eV": 4.18}]}}}, "cell 3": {"search": "On the potential, 220 starts, 100 shakes of the lower sites and 645 rough paths gave sites at 136 places over 1 Å apart, and 62 saddles. No saddles were found to join 39 of the paths that were refined, which count by their highest points. In its further search for the lowest site, 540 starts had the guest in a host atom's place, and that atom in a hole beside it.", "solution_energy_eV": {"r²SCAN": 1.5, "PBEsol": 0.82, "RPBE": 1.57}, "no_activation_energy": "DFT converged no saddle at the highest top of the lowest chain. r²SCAN's single point at the potential's structure for that top lies 4.54 eV over the lowest site, in total energy on the searches' settings.", "r²SCAN": {"lowest_site": {"neighbours_Å": "W 2.55, W 2.59, Si 2.86, W 2.96", "charge_e": -0.52, "cell's_moment_μB": {"with_the_guest": 0.0, "glass_alone": 0.0}, "wavenumbers_per_cm": "131, 162, 217", "partial_volume_Å³": 18.3, "estimated_change_at_a_relaxed_volume_eV": -0.15, "host's_largest_move_Å": "Si 3.26", "without_the_guest": "the glass relaxes to another state, at +1.09 eV on the searches' settings", "atoms_near": "W -2.31 -0.36 1.01; W 0.11 0.23 2.58; Si 0.98 2.53 -0.89; W -1.50 -0.92 -2.39; Si -1.56 2.07 1.46; Si 0.98 -0.94 -2.70; Si 0.94 2.47 1.54; Si -0.72 -2.42 1.79; Si 3.10 -0.18 -0.51; Si 1.67 -2.58 -0.71; Si -1.32 -2.82 -0.55; Si 2.61 0.19 1.94; Si -0.49 1.46 -2.90"}, "total_energies_over_the_lowest_site's_on_the_searches'_settings_eV": {"an_even_sample_of_the_places": [["2 Si, 1 W", 1.43], ["3 Si, 4 W", 1.55], ["5 Si, 4 W", 2.5], ["3 Si, 3 W", 2.29], ["2 Si, 4 W", 2.98], ["3 Si, 2 W", 3.13], ["3 Si, 2 W", 3.85], ["4 Si, 2 W", 3.86], ["2 Si, 3 W", 4.43], ["1 Si, 3 W", 5.06]]}}}}, "doubts": ["Some of these results are doubtful; see the notes after them."], "notes_on_the_results": {"doubts": ["In cell 1, some or all of the glass's moves at the lowest site lead, without the guest, to a state 0.32 eV lower in r²SCAN. That energy counts from the lower glass, and the values that rest on it are unsure by as much.", "In cell 1, at the lowest site one of the host's Si atoms has moved 2.3 Å, to another place. The search can miss lower sites of that sort, and the way to this one wasn't calculated.", "In cell 2, at the lowest site one of the host's Si atoms has moved 2.3 Å, to another place. The search can miss lower sites of that sort, and the way to this one wasn't calculated.", "In cell 2, the motion across the highest saddle is chiefly that of the host's atoms, so the guest's own vibrations give a poor prefactor.", "In cell 3, at the lowest site one of the host's Si atoms has moved 3.3 Å, to another place. The search can miss lower sites of that sort, and the way to this one wasn't calculated.", "The mean activation energies are over only 1 of the 3 cells."]}, "run_times": ["r²SCAN relaxation of the glass alone, in VASP, 3 runs (108 atoms): 254 to 486 s each on 16 vCPUs (AMD EPYC).", "a map of the guest's sites and hops on the learned potential PET-MAD-S 1.6, 3 runs (109 atoms): 3,765 to 5,807 s each on 32 vCPUs (AMD EPYC, Intel Xeon).", "r²SCAN single points, relaxations and vibrations at the guest's sites, in VASP, 5 runs (109 atoms): 427 to 2,084 s each on 32 vCPUs (AMD EPYC).", "final r²SCAN single point without spin, in VASP, 8 runs (108 to 109 atoms): 635 to 1,022 s each on 32 vCPUs (AMD EPYC, Intel Xeon).", "final r²SCAN single point with spin, in VASP, 3 runs (108 atoms): 1,522 to 1,718 s each on 32 vCPUs (AMD EPYC, Intel Xeon).", "r²SCAN single points with and without spin, in VASP, 5 runs (108 to 109 atoms): 332 to 604 s each on 16 vCPUs (AMD EPYC, Intel Xeon).", "final PBEsol single point without spin, in VASP, 8 runs (108 to 109 atoms): 243 to 565 s each on 32 vCPUs (AMD EPYC, Intel Xeon).", "final RPBE single point without spin, in VASP, 8 runs (108 to 109 atoms): 364 to 491 s each on 32 vCPUs (AMD EPYC, Intel Xeon).", "r²SCAN relaxation of the glass with its guest taken out, in VASP, 15 runs (108 atoms): 346 to 1,442 s each on 16 vCPUs (AMD EPYC, Intel Xeon).", "r²SCAN single points, saddles and vibrations along the guest's chains of hops, in VASP, 3 runs (109 atoms): 5,785 to 14,394 s each on 32 vCPUs (AMD EPYC, Intel Xeon).", "the guest in the host's atoms' places, on the learned potential PET-MAD-S 1.6, 3 runs (109 atoms): 948 to 1,408 s each on 32 vCPUs (AMD EPYC).", "r²SCAN single points of the guest's gas or crystal, in VASP (2 atoms): 250 s on 16 vCPUs (Intel Xeon).", "PBEsol single points of the guest's gas or crystal, in VASP (2 atoms): 216 s on 16 vCPUs (AMD EPYC).", "RPBE single points of the guest's gas or crystal, in VASP (2 atoms): 210 s on 16 vCPUs (Intel Xeon)."]}